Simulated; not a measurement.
{"formula": "Sr3AlP3", "space_group": "Cmce", "property": "point defect", "of": {"defect": "P on Al's site"}, "method": {"name": "r²SCAN+rVV10 supercell at one k-point, searched from several starting structures in PBEsol, corrected for its size, and set against HSE06's band edges", "program": "VASP 6.6.1, with our DFT code for the band edges and the permittivity, and pydefect 0.10.1 for the correction"}, "notes": ["Charges from +2 to −2 were calculated, in a supercell of 56 atoms whose images lie 9.9 Å apart. There, at one mean-value k-point, away from Γ, VASP relaxed 18 defect structures with PBEsol, and then, with r²SCAN+rVV10, the best at each charge that the defect held. A relaxation stops, often at its first step in the second functional, once it is predicted to gain under 4 meV more in the first or 8 meV in the second, and that gain is counted. One that runs out of steps may have up to 50 meV left. The size correction (after Kumagai and Oba) uses a static permittivity of 14.5 to 16.3 by axis.", "Only the nearest neighbours are listed, so longer bonds may be left out.", "The remaining notes are on the crystal's structure and ground state.", "The gap in r²SCAN+rVV10 is typically 20 to 30% too narrow, by our tests."], "caution": "The crystal's structure or ground state is in some doubt; see the notes after the results.", "structure": {"cell": {"a": 18.642, "b": 6.435, "c": 12.372}, "sites": [["Sr", "8f", 0, 0.1688, 0.1529], ["Sr", "16g", 0.1772, 0.1848, 0.8684], ["Al", "8d", 0.4159, 0, 0], ["P", "8f", 0, 0.2075, 0.4003], ["P", "16g", 0.1576, 0.2004, 0.6189]], "relaxed_in": "r²SCAN+rVV10", "starting_structure": "a calculated one from the Alexandria database"}, "values": {"host_band_gap_eV": 1.79, "stable_charges": [2, 0, -1], "further_charges_may_be_stable": true, "transition_levels": [{"charges": "+2/0", "above_valence_band_eV": 0.94, "below_conduction_band_eV": 0.86}, {"charges": "0/-1", "above_valence_band_eV": 1.63, "below_conduction_band_eV": 0.17}], "formation_energy_with_fermi_level_at_valence_band_top_eV": {"+2": -0.35, "+1": 0.64, "0": 1.52, "-1": 3.15, "-2": 4.96}, "formation_energy_with_fermi_level_in_mid_gap_eV": 1.44, "growth_for_these_energies": {"favours_the_defect": "most", "chemical_potentials_from_elements_at_0_K_eV": {"P": -0.61, "Al": -1.29}, "in_equilibrium_with": ["solid Sr₃Al₂P₄ from the Materials Project", "solid SrP from the Materials Project"]}, "opposite_growth": {"chemical_potentials_from_elements_at_0_K_eV": {"P": -2.31, "Al": -0.18}, "in_equilibrium_with": ["solid Sr₃P₂ from the Materials Project", "solid SrAl₄ from the Materials Project"], "adds_to_formation_energy_eV": 2.81}, "unpaired_electrons": {"+2": 0, "0": 0, "-1": 1}, "capture_of_a_carrier": {"charge_before": 1, "captures": "electron", "zero_phonon_line_eV": 0.91, "relaxation_energy_eV": 0.62, "mean_phonon_energy_meV": 21, "huang_rhys_factor": 29.8, "classical_barrier_to_nonradiative_capture_eV": 0.03, "emission_peak_if_radiative_eV": null, "emission_width_at_300_K_eV": null}}, "ground_state": {"method": "r²SCAN+rVV10", "program": "our DFT code", "energy_above_hull_meV_per_atom": 0, "magnetic_order": "none"}, "notes_on_the_results": {"notes": ["Aligned by the mean electrostatic potential, HSE06's valence-band top lies 0.29 eV below r²SCAN+rVV10's, and its conduction-band bottom 0.12 eV above r²SCAN+rVV10's, whose gap is 1.39 eV with the supercell's settings. Unless it is said below, a deep level stays put while those edges move, so its depth changes by that edge's shift.", "The level (+2/0) takes more than one electron at once, but there the charge +1 lies 0.05 eV higher, so near that a negative U isn't shown.", "At a charge of +2, it has 4 P at 2.19 to 2.22 Å, where Al had 4 P at 2.39 Å. At a charge of 0, it has 3 P at 2.21 Å, where Al had 4 P at 2.39 Å (of which 1 P is now 3.15 Å away), and lies 0.4 Å off the site. At a charge of −1, with one unpaired electron and 64% of the atoms' spin on four P, it has 3 P at 2.27 to 2.30 Å, where Al had 4 P at 2.39 Å (of which 1 P is now 3.26 Å away), and lies 0.5 Å off the site.", "At a charge of +1 the defect can capture an electron from the conduction-band bottom, which frees 0.91 eV. The atoms then move, by 4.7 amu^½ Å in mass-weighted distance, and give 0.62 eV to phonons, so the emission peaks at 0.29 eV. Of that relaxation, 0.13 eV is the correction for the cell's size, mostly for the ions' polarisation beyond it. The motion and its forces are only those within the cell. By the forces that set off that motion, the phonons' mean energy is 21 meV, and so the Huang–Rhys factor is 30. That makes the band 0.27 eV wide at half its height in the cold, and 0.43 eV at 300 K. The two states' parabolas cross 0.03 eV up, which is the classical barrier to capture without light. Any error in HSE06's gap passes into these energies. This capture is at the level (+1/0), 0.89 eV above the valence-band top and 0.91 eV below the conduction-band bottom. That isn't among the levels above, since the state at a charge of +1 misses being stable by 0.05 eV where it comes nearest. In that state, with one unpaired electron and 61% of the atoms' spin on two P, it has 4 P at 2.21 to 2.59 Å, where Al had 4 P at 2.39 Å. Stiff modes rule the phonons' mean energy, so the Huang–Rhys factor is a lower bound. By these energies so much of what the capture frees goes to phonons that it would hardly give light, so its peak and width are only for information. In our tests in GaN, this method's emission peaks were 0.15 to 0.9 eV too low.", "With the Fermi level less than 0.18 eV above the valence-band top its energy is below zero, so it would form until it had pushed the Fermi level back.", "The remaining notes are on the crystal's structure and ground state.", "Learned potentials relaxed some other structures of this formula and put them higher, and DFT didn't calculate them, so one may still be lower."], "on_the_method": {"known_error": "This sort of defect wasn't checked systematically, but donors' levels deeper than 0.1 eV were 0.4 eV from measured ones on average, and anion vacancies' 0.6 eV; formation energies were 0.5 eV off for Schottky and Frenkel pairs, nearly all in halides, and a like calculation of neutral oxygen vacancies was 0.8 eV off."}}, "run_times": {"this_property": ["Our DFT code, r²SCAN single point (28 atoms, 12 k-points): 15 s on 4 vCPUs (AMD EPYC).", "Our DFT code, r²SCAN single point (28 atoms, 48 k-points): 19 s on 16 vCPUs (AMD EPYC).", "Our DFT code, r²SCAN single point with band energies (28 atoms, 12 k-points, bands at 31 k-points): 17 s on 16 vCPUs (AMD EPYC).", "Our DFT code, r²SCAN single point with band energies (28 atoms, 12 k-points, bands at 4 k-points): 19 s on 4 vCPUs (AMD EPYC).", "Our DFT code, HSE06 single point (28 atoms, 12 k-points): 90 s on 32 vCPUs (AMD EPYC).", "Our DFT code, r²SCAN single point with band energies (28 atoms, 45 k-points, bands at 4 k-points): 10 s on 16 vCPUs (AMD EPYC).", "Our DFT code, r²SCAN DFPT Γ-point phonons, permittivity and Born charges with their ground state (28 atoms, 45 k-points, further k-points of its own for the field's response): 3.6 min on 16 vCPUs (AMD EPYC).", "pydefect, finite-size charge corrections, 18 runs: 2 to 4 s each on 4 vCPUs, summing to 57 s.", "Its runs, timed or not, include those on the perfect crystal, and any on an element, but not those behind its hull of competing phases."]}}